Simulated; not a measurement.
{"formula": "BN", "space_group": "P6_3/mmc", "property": "effective masses", "method": {"name": "r²SCAN+rVV10 without spin–orbit coupling or phonons, as the bare bands' conductivity masses, averaged over each edge's carriers at 300 K", "program": "The DFT code and BoltzTraP2 26.3.1", "known_error": "In our tests against HSE06 with spin–orbit coupling, r²SCAN's mean masses were 8% off for the electrons of 12 semiconductors and 13% off for the holes of nine, which were mostly too light."}, "notes": ["A carrier's mass is the harmonic mean over directions.", "The distance to the next band is the least at one k-point, among the states within 0.1 eV of the edge.", "The remaining notes are on the crystal's structure and ground state.", "The gap in r²SCAN+rVV10 is typically 20 to 30% too narrow, by our tests."], "structure": {"cell": {"a": 2.499, "c": 7.005}, "sites": [["B", "2c", "1/3", "2/3", 0.25], ["N", "2b", 0, 0, 0.25]], "relaxed_in": "r²SCAN+rVV10", "starting_structure": "a calculated one from the Materials Project"}, "values": {"electron_mass_mₑ": 0.5, "electron_masses_by_direction_mₑ": {"in the ab plane": 0.42, "along c": 0.81}, "electron_density_of_states_mass_mₑ": 1.6, "effective_density_of_conduction_states_at_300_K_per_cm3": 5.1e+19, "conduction_bottom_at": "M", "distance_to_the_next_conduction_band_eV": 1.89, "hole_mass_mₑ": 0.89, "hole_masses_by_direction_mₑ": {"in the ab plane": 0.74, "along c": 1.5}, "hole_density_of_states_mass_mₑ": 1.5, "effective_density_of_valence_states_at_300_K_per_cm3": 4.5e+19, "valence_top_at": "K", "distance_to_the_next_valence_band_eV": 0.63}, "ground_state": {"method": "r²SCAN+rVV10", "program": "dft", "energy_above_hull_meV_per_atom": 14, "magnetic_order": "none"}, "notes_on_the_results": {"notes": ["The remaining notes are on the crystal's structure and ground state.", "The crystal lies 14 meV per atom above another structure of this formula, a measured one (COD 9008997) in space group P6_3/mmc too but with its atoms arranged differently."]}, "run_times": {"this_property": ["r²SCAN+rVV10 single point with band energies, 5 runs (4 atoms, 324 k-points): from 2 s (bands at 320 k-points) to 4 s (bands at 210 k-points) on 4 vCPUs, summing to 15 s.", "BoltzTraP2, band interpolation and Boltzmann transport (4 atoms, 3 bands, 542 irreducible k-points): 15 s on 4 vCPUs (Intel Xeon).", "Together these used 2.0 vCPU-minutes."]}}